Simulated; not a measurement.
{"formula": "Na3LaU2Se6", "space_group": "C2/m", "property": "electric field gradients and quadrupole couplings", "method": {"name": "r²SCAN+rVV10", "program": "dft", "known_error": "In our tests on 74 crystals, none a known magnet or with a U, 83 quadrupole couplings lay typically 10% from the measured ones, but small ones can be far off, and in four salts with nearly degenerate d orbitals Fe's Mössbauer splittings were mostly 1.6 to 3 times too large."}, "notes": ["The gradients are for atoms at rest. Vzz is the tensor's principal value of largest size. A coupling is the size of eQVzz/h, for the isotope's tabulated quadrupole moment Q (Stone, IAEA, INDC(NDS)-0833, 2021). A site's number counts its element's sites in the structure's order.", "Spin–orbit coupling is left out, which can move the gradients at and beside U. In our tests it moved some heavy elements' by next to nothing, and Bi's in Bi₂Se₃ by over half.", "The gradients are those of the magnetic state, whose order, uneven filling of the orbitals or slight distortion can give a site a gradient or an asymmetry that the structure's symmetry forbids. Where it makes a site's atoms differ, the largest is given. An NQR line leaves out the hyperfine field of that order, which would split it.", "The remaining notes are on the crystal's structure and ground state.", "A partly filled 5f shell has several states in r²SCAN, and a calculation can end in one that is up to 0.1 eV per atom above the lowest, with another gap and another ranking of the magnetic orders.", "The ground state's moments on uranium are the spins alone, without the orbital moments that spin–orbit coupling brings. The real moments on uranium, and their order, may be quite different, or they may vanish.", "r²SCAN puts the filled 5f levels of uranium too high and the empty ones too low, so the real gap may be much wider than r²SCAN's.", "With spin–orbit coupling a gap in r²SCAN+rVV10 is usually too narrow, so it needn't be nearer the real one than the gap without.", "r²SCAN+rVV10 can choose the wrong magnetic order, or give one to a crystal that really has none."], "caution": "The crystal's structure or ground state is in some doubt; see the notes after the results.", "structure": {"cell": {"a": 7.389, "b": 12.799, "c": 7.302, "beta": 109.72}, "sites": [["Na", "2a", 0, 0, 0], ["Na", "4g", 0, 0.3343, 0], ["La", "2d", 0, 0.5, 0.5], ["U", "4h", 0, 0.1668, 0.5], ["Se", "4i", 0.2414, 0, 0.7416], ["Se", "8j", 0.2501, 0.1696, 0.2592]], "relaxed_in": "r²SCAN+rVV10", "starting_structure": "a calculated one from the Alexandria database"}, "values": {"sites": {"Na1": {"Vzz_1e21_V_per_m2": -0.183, "asymmetry": 0.12, "Vzz_axis": "towards a neighbouring Se", "isotope": "23Na", "quadrupole_coupling_size_MHz": 0.46, "highest_NQR_line_MHz": 0.23}, "Na2": {"Vzz_1e21_V_per_m2": 0.091, "asymmetry": 0.41, "Vzz_axis": "towards a neighbouring Se", "isotope": "23Na", "quadrupole_coupling_size_MHz": 0.23, "highest_NQR_line_MHz": 0.118}, "La": {"Vzz_1e21_V_per_m2": 3.5, "asymmetry": 0.08, "isotope": "139La", "quadrupole_coupling_size_MHz": 17.4, "highest_NQR_line_MHz": 3.74}, "U": {"Vzz_1e21_V_per_m2": null}, "Se1": {"Vzz_1e21_V_per_m2": -0.59, "asymmetry": 0.77}, "Se2": {"Vzz_1e21_V_per_m2": -0.55, "asymmetry": 0.58}}}, "ground_state": {"method": "r²SCAN+rVV10", "program": "dft", "energy_above_hull_meV_per_atom": 1, "magnetic_order": "ferromagnetic", "kind_of_order_is_decided_in_this_method": false}, "notes_on_the_results": {"notes": ["In 10²¹ V/m², Vzz comes out as +4.78 (asymmetry 0.07) at U. That isn't given as a value, since the f shell may be partly filled, and this calculation can't be relied on for which of its orbitals are filled.", "The remaining notes are on the crystal's structure and ground state.", "The magnetic order is undecided, since an order that lay near or below parallel spins in rougher runs has no final run on this structure."]}, "run_times": {"this_property": ["r²SCAN+rVV10 single point with electric field gradients, with its SCF unconverged (24 atoms, 144 k-points, spin-polarised): 14 min on 16 vCPUs (AMD EPYC).", "r²SCAN+rVV10 single point with electric field gradients (24 atoms, 144 k-points, spin-polarised): 35 min on 32 vCPUs (AMD EPYC).", "Together these used 22 vCPU-hours."]}}